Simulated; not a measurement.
{"formula": "C16H22O2", "space_group": "P-1", "property": "spin–orbit splittings at the band edges", "method": {"name": "r²SCAN with spin–orbit coupling", "program": "dft", "known_error": "In our tests on 11 semiconductors with no atom heavier than tellurium, r²SCAN's split-off energies were typically 5% under the measured ones (in Carrier and Wei, arXiv:cond-mat/0403409), while its gaps are usually too narrow, and its spin splittings have had only one test against measurement (Sakano et al., arXiv:1205.3005)."}, "notes": ["The bands, and so the gap, were made self-consistent with spin–orbit coupling, with no atom moved.", "The crystal has an inversion, which with time reversal keeps every level twofold, so no band's spins are split.", "Coordinates of k are in the reciprocal axes of the conventional cell.", "The remaining notes are on the crystal's structure and ground state.", "In a crystal of molecules, the gap in r²SCAN+rVV10 was typically 35 to 45% narrower than by G₀W₀ in our tests."], "structure": {"cell": {"a": 7.568, "b": 8.437, "c": 10.444, "alpha": 86.79, "beta": 85.58, "gamma": 82.63}, "sites": [["C", "2i", 0.0012, 0.2469, 0.3135], ["C", "2i", 0.0285, 0.1325, 0.4289], ["C", "2i", 0.0913, 0.9678, 0.6057], ["C", "2i", 0.1263, 0.109, 0.5376], ["C", "2i", 0.1417, 0.8607, 0.7239], ["C", "2i", 0.1515, 0.5899, 0.0971], ["C", "2i", 0.2454, 0.2243, 0.5759], ["C", "2i", 0.2649, 0.7237, 0.1336], ["C", "2i", 0.2833, 0.7338, 0.277], ["C", "2i", 0.2985, 0.2269, 0.96], ["C", "2i", 0.329, 0.7709, 0.72], ["C", "2i", 0.3258, 0.5049, 0.0395], ["C", "2i", 0.3604, 0.5791, 0.3447], ["C", "2i", 0.3977, 0.3643, 0.9805], ["C", "2i", 0.4225, 0.6307, 0.0586], ["C", "2i", 0.4768, 0.8749, 0.7282], ["H", "2i", -0.0086, 1.0001, 0.8495], ["H", "2i", 0.0515, 0.6288, 0.6675], ["H", "2i", 0.058, 0.6357, 0.0252], ["H", "2i", 0.1156, 0.2459, 0.2429], ["H", "2i", 0.0791, 0.5301, 0.1764], ["H", "2i", 0.176, 0.3464, 0.5734], ["H", "2i", 0.151, 0.7758, 0.3211], ["H", "2i", 0.1869, 0.8839, -0.0035], ["H", "2i", 0.1977, 0.2095, 0.0382], ["H", "2i", 0.2884, 0.1948, 0.6725], ["H", "2i", 0.2286, 0.2447, 0.8715], ["H", "2i", 0.2856, 0.48, 0.3296], ["H", "2i", 0.3326, 0.6801, 0.7995], ["H", "2i", 0.3649, 0.2255, 0.5101], ["H", "2i", 0.35, 0.7065, 0.6309], ["H", "2i", 0.367, 0.8281, 0.2882], ["H", "2i", 0.3892, 0.116, 0.9532], ["H", "2i", 0.357, 0.5929, 0.4482], ["H", "2i", 0.4574, 0.9428, 0.8151], ["H", "2i", 0.3939, 0.1987, 0.2694], ["H", "2i", 0.4838, 0.9594, 0.6453], ["H", "2i", 0.4989, 0.5443, 0.3101], ["O", "2i", 0.1074, 0.9322, 0.8442], ["O", "2i", 0.207, 0.8824, 0.0884]], "relaxed_in": "r²SCAN+rVV10", "starting_structure": "a measured one from the Crystallography Open Database"}, "values": {"r²SCAN_gap_without_the_coupling_eV": 4.39, "r²SCAN_gap_with_the_coupling_eV": 4.39, "valence_top_at": "near k = (0.21, −0.17, 0.29)", "conduction_bottom_at": "zone-boundary point k = (0.5, 0, 0.5)", "valence_spin_splitting_meV": 0, "valence_spin_splitting_coefficient_α_eV_Å": 0, "conduction_spin_splitting_meV": 0, "conduction_spin_splitting_coefficient_α_eV_Å": 0}, "ground_state": {"method": "r²SCAN+rVV10", "program": "dft", "energy_above_hull_meV_per_atom": 155, "magnetic_order": "none"}, "notes_on_the_results": {"notes": ["Without the coupling, neither edge is a threefold level that lies clear of the other bands, so no split-off energy is given.", "The remaining notes are on the crystal's structure and ground state.", "Its volume ends 6% smaller than in the measured structure from which it began. The calculation leaves out thermal and zero-point expansion."]}, "run_times": {"this_property": ["r²SCAN single point, 2 runs (80 atoms): 14 s (18 k-points) and 39 s (60 k-points) on 16 vCPUs (Intel Xeon).", "r²SCAN single point with band energies, 2 runs (80 atoms, 18 k-points): 18 s (bands at 40 k-points) and 43 s (bands at 95 k-points) on 16 vCPUs (Intel Xeon).", "r²SCAN+SOC single point with band energies (80 atoms, 18 k-points, with a search for the band edges over many further k-points): 61 s on 16 vCPUs (Intel Xeon).", "Together these used 47 vCPU-minutes."]}}